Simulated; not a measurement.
{"formula": "CsBaVSe4", "space_group": "P2_1/m", "property": "refractive index and optical absorption", "method": {"name": "r²SCAN+rVV10 by independent particles, moved to HSE06's gap, without excitons, local fields, phonons or spin–orbit coupling", "program": "dft", "known_error": "In our tests on 54 crystals with direct gaps over 1.2 eV, it missed the refractive index measured below the gap by 3% on average, while Abbe numbers were about a quarter too high, and absorption near the edge was often only half the measured."}, "notes": ["The onsets share the error of HSE06's gap. We have no test on such crystals, and in our tests on other compounds of early transition metals HSE06 was usually wider than the measured gap, mostly an edge of absorption, by 0.4 to 1.0 eV.", "Coordinates of k are in the reciprocal axes of the conventional cell.", "The remaining notes are on the crystal's structure and ground state.", "The gap in r²SCAN+rVV10 is typically 20 to 30% too narrow, by our tests."], "caution": "Some of these results are doubtful; see the notes after them.", "structure": {"cell": {"a": 6.762, "b": 7.099, "c": 10.138, "beta": 110.4}, "sites": [["Cs", "2e", 0.1617, 0.25, 0.407], ["Ba", "2e", 0.2834, 0.25, 0.9735], ["V", "2e", 0.6647, 0.25, 0.7926], ["Se", "2e", 0.838, 0.25, 0.0325], ["Se", "2e", 0.89, 0.25, 0.6731], ["Se", "4f", 0.452, 0.5054, 0.737]], "relaxed_in": "r²SCAN+rVV10", "starting_structure": "a calculated one from the Alexandria database"}, "values": {"refractive_index_at_long_wavelengths": 2.45, "electronic_permittivity": 6.0, "refractive_index_at_589_nm": 2.99, "refractive_index_at_589_nm_by_polarisation": {"at 41° from c": 2.66, "along b": 3.09, "at 20° from a": 3.2}, "birefringence_at_long_wavelengths": 0.158, "birefringence_at_589_nm": 0.545, "abbe_number": null, "onset_of_direct_absorption_at_1_per_μm_eV": 2.06, "onset_above_band_gap_eV": 0.16, "onset_of_direct_absorption_at_10_per_μm_eV": 2.42, "direct_absorption_at_589_nm_per_μm": 2.0, "efficiency_of_an_ideal_solar_cell_0.5_μm_thick_by_direct_absorption_percent": 19.4}, "ground_state": {"method": "r²SCAN+rVV10", "program": "dft", "energy_above_hull_meV_per_atom": 0, "magnetic_order": "none"}, "notes_on_the_results": {"notes": ["Every transition is moved up by 0.62 eV, which makes the least direct gap 2.03 eV, as in HSE06. The band gap in HSE06 is 1.90 eV, and without phonons nothing is absorbed between the two.", "The transition across r²SCAN+rVV10's least direct gap, at a point near k = (0.34, 0, −0.19), is weak: its Kane energy 2|p|²/m is 0.02 eV, as a mean over polarisations. The first transition at that point whose mean Kane energy is 1 eV or more lies 1.80 eV higher.", "Some polarisation reaches 1 per μm at 2.03 eV, and at 2.39 eV all of them do, a spread of 0.36 eV. The first polarisation lies along b and the last at 45° from c, 90° apart.", "Up to 9 eV, the mean ε₂, smoothed by 0.1 eV, has 5 peaks, of which the lowest in energy and the most prominent are 4.6 at 2.6 eV, 7.1 at 3.9 eV, 4.5 at 6.3 eV and 4.6 at 7.7 eV.", "Light of 589 nm lies above the direct gap, so the index there is the real part of a complex one, which we haven't tested and which can change fast with the wavelength. The mean index rises by 0.1820 from 656 to 486 nm, for an Abbe number of 11.0, which doesn't count, since the crystal absorbs at or near those wavelengths.", "Sunlight (AM1.5G) offers 17.0 mA/cm² above the band gap of 1.90 eV, of which a film 500 nm thick on a mirror, with no reflection at its front, absorbs 13.3 by direct transitions. With only the radiative loss of a perfect absorber with that gap, a film's efficiency would be 19.4%."]}, "run_times": {"this_property": ["HSE06 single point with band energies (14 atoms, 36 k-points, bands at 7 k-points): 46 s on 32 vCPUs (Intel Xeon).", "r²SCAN+rVV10 single point with independent-particle optics (14 atoms, 36 k-points, 195 bands, k·p interpolation between the k-points): 2.3 min on 4 vCPUs (Intel Xeon).", "r²SCAN+rVV10 single point with independent-particle optics (14 atoms, 36 k-points, 1 k-point for the optics, 44 empty bands): 98 s on 4 vCPUs (Intel Xeon).", "Together these used 40 vCPU-minutes."]}}